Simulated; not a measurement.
{"formula": "Ba2AsSe3Br", "space_group": "Pnma", "property": "point defect", "of": {"defect": "K on Ba's site", "site": ["Ba", "4c", 0.1291, 0.25, 0.1421]}, "method": {"name": "r²SCAN+rVV10 supercell at one k-point, searched from several starting structures in PBEsol, corrected for its size, and set against HSE06's band edges", "program": "VASP 6.6.1, with our DFT code for the band edges and the permittivity, and pydefect 0.10.1 for the correction", "known_error": "Twenty-four acceptors' levels were 0.26 eV from measured ones on average, and mostly too deep, and localised holes were up to 0.8 eV too deep; formation energies were 0.5 eV off for Schottky and Frenkel pairs, nearly all in halides, and a like calculation of neutral oxygen vacancies was 0.8 eV off."}, "notes": ["The remaining notes are on the crystal's structure and ground state.", "The gap in r²SCAN+rVV10 is typically 20 to 30% too narrow, by our tests."], "caution": "Some of these results are doubtful; see the notes after them.", "values": {"host_band_gap_eV": 2.59, "stable_charges": [0, -1], "further_charges_may_be_stable": true, "transition_levels": [{"charges": "0/-1", "above_valence_band_eV": 0.47, "below_conduction_band_eV": 2.12, "kind": "hole localised at the defect"}], "formation_energy_with_fermi_level_at_valence_band_top_eV": {"0": 0.59, "-1": 1.06}, "formation_energy_with_fermi_level_in_mid_gap_eV": -0.23, "growth_for_these_energies": {"favours_the_defect": "most", "chemical_potentials_from_elements_at_0_K_eV": {"K": -2.56, "Ba": -4.87}, "in_equilibrium_with": ["solid BaBr₂ from the Materials Project", "solid Ba₂As₂Se₅ from the Materials Project", "solid BaSe₃ from the Materials Project", "solid KBr from the Materials Project"]}, "unpaired_electrons": {"0": 1, "-1": 0}, "capture_of_a_carrier": {"charge_before": 0, "captures": "electron", "zero_phonon_line_eV": 2.12, "relaxation_energy_eV": 0.45, "mean_phonon_energy_meV": 19, "huang_rhys_factor": 23.9, "classical_barrier_to_nonradiative_capture_eV": 1.57, "emission_peak_if_radiative_eV": 1.67, "emission_width_at_300_K_eV": 0.36}}, "structure": {"cell": {"a": 12.281, "b": 7.091, "c": 9.993}, "sites": [["Ba", "4c", 0.1291, 0.25, 0.1421], ["Ba", "4c", 0.1592, 0.25, 0.6901], ["As", "4c", 0.4117, 0.25, 0.9715], ["Se", "4c", 0.395, 0.25, 0.2089], ["Se", "8d", 0.209, 0.0017, 0.4175], ["Br", "4c", 0.4479, 0.25, 0.6081]], "relaxed_in": "r²SCAN+rVV10", "starting_structure": "a calculated one from the Open Quantum Materials Database"}, "ground_state": {"method": "r²SCAN+rVV10", "program": "our DFT code", "energy_above_hull_meV_per_atom": 0, "magnetic_order": "none"}, "notes_on_the_results": {"notes": ["Charges from +1 to −1 were calculated, in a supercell of 56 atoms whose images lie 12.3 Å apart. There, at one mean-value k-point, away from Γ, VASP relaxed nine defect structures with PBEsol, and then, with r²SCAN+rVV10, the best at each charge that the defect held. A relaxation stops, often at its first step in the second functional, once it is predicted to gain under 4 meV more in the first or 8 meV in the second, and that gain is counted. One that runs out of steps may have up to 50 meV left. The size correction (after Kumagai and Oba) uses a static permittivity of 9 to 25 by axis. Of two sites it is on the one that is lowest at a charge of −1, by 0.05 eV in PBEsol. Its other charges were started only there, and on another site its levels may differ.", "Aligned by the mean electrostatic potential, HSE06's valence-band top lies 0.31 eV below r²SCAN+rVV10's, and its conduction-band bottom 0.24 eV above r²SCAN+rVV10's, whose gap is 2.04 eV with the supercell's settings. Unless it is said below, a deep level stays put while those edges move, so its depth changes by that edge's shift.", "At the level (0/−1) the hole is localised on a pair of Se that were 3.57 Å apart. Its energy is taken from the orbital that it empties, in the distorted cell with that orbital filled, since r²SCAN would spread it out, and moves with the valence-band top from r²SCAN to HSE06. It isn't known whether the defect can turn positive, since no starting structure put a second hole into the first one's distortion.", "At a charge of −1, it has 6 Se at 3.23 to 3.56 Å, 3 Br at 3.38 to 3.84 Å and 1 As at 3.92 Å, where Ba had 6 Se at 3.24 to 3.49 Å, 3 Br at 3.35 to 3.69 Å and 1 As at 3.87 Å. At a charge of 0 the defect has the localised hole. It is shared by two Se, which close from 3.57 to 3.31 Å and hold 32% of its orbital each.", "At a charge of 0 the defect can capture an electron from the conduction-band bottom, which frees 2.12 eV. The atoms then move, by 3.5 amu^½ Å in mass-weighted distance, and give 0.45 eV to phonons, so the emission peaks at 1.67 eV. Of that relaxation, 0.15 eV is the correction for the cell's size, mostly for the ions' polarisation beyond it. The motion and its forces are only those within the cell. By the forces that set off that motion, the phonons' mean energy is 19 meV, and so the Huang–Rhys factor is 24. That makes the band 0.21 eV wide at half its height in the cold, and 0.36 eV at 300 K. The two states' parabolas cross 1.6 eV up, which is the classical barrier to capture without light. Any error in HSE06's gap passes into these energies. Stiff modes rule the phonons' mean energy, so the Huang–Rhys factor is a lower bound. In our tests in GaN, this method's emission peaks were 0.15 to 0.9 eV too low.", "Br₂ is taken as no richer than at 1000 K and 1 bar, and all else is at 0 K. With the Fermi level less than 1.53 eV below the conduction-band bottom its energy is below zero, so it would form until it had pushed the Fermi level back.", "Only the nearest neighbours are listed, so longer bonds may be left out. HSE06 often makes so wide a gap too narrow, by a few tenths of an eV or, in the widest, by over 2 eV, so levels may lie further from one edge or both than is given, and one just inside the true gap may be missed. The edges' error also passes into the formation energies of charged states, and of those with a shallow or localised carrier."]}, "run_times": {"this_property": ["Our DFT code, r²SCAN single point (28 atoms, 12 k-points): 19 s on 4 vCPUs (Intel Xeon).", "Our DFT code, r²SCAN single point (28 atoms, 54 k-points): 11 s on 16 vCPUs (AMD EPYC).", "Our DFT code, r²SCAN single point with band energies, 3 runs (28 atoms): from 14 s (24 k-points, bands at 4 k-points) to 52 s (12 k-points, bands at 49 k-points) on 16 vCPUs (Intel Xeon), summing to 99 s.", "Our DFT code, HSE06 single point with band energies (28 atoms, 12 k-points, bands at 3 k-points): 6.1 min on 32 vCPUs (Intel Xeon).", "Our DFT code, r²SCAN DFPT Γ-point phonons, permittivity and Born charges with their ground state (28 atoms, 24 k-points, 72-point k-mesh for the density and further k-points of its own for the field's response): 9.6 min on 16 vCPUs (Intel Xeon).", "Our DFT code, r²SCAN DFPT Γ-point phonons with their ground state (28 atoms, 72 k-points): 7.7 min on 16 vCPUs (Intel Xeon).", "pydefect, finite-size charge corrections, 15 runs: 2 to 3 s each on 4 vCPUs (Intel Xeon), summing to 35 s.", "Its runs, timed or not, include those on the perfect crystal, and any on an element, but not those behind its hull of competing phases."]}}